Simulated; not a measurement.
{"formula": "MgNi2Cu", "space_group": "I4/mmm", "property": "plasma frequency and Fermi velocity", "method": {"name": "r²SCAN", "program": "The DFT code and BoltzTraP2 26.3.1", "known_error": "In our tests on 28 metals, its plasma frequencies missed the measured ones by 13% in the median and were mostly too high, most of all in the magnets Fe and FeSn, at 1.7 and 2.6 times the measured."}, "notes": ["BoltzTraP2 interpolated the bands from 905 irreducible k-points. The sums over the Fermi surface are at 300 K, without spin–orbit coupling. The plasma frequency is Drude's, unscreened. All electrons are taken to have one mean free path λ, which isn't calculated. Correlations that make electrons heavier are left out."], "structure": {"cell": {"a": 3.705, "c": 7.014}, "sites": [["Mg", "2a", 0, 0, 0], ["Ni", "4d", 0, 0.5, 0.25], ["Cu", "2b", 0, 0, 0.5]], "relaxed_in": "r²SCAN", "starting_structure": "a calculated one from the Alexandria database"}, "values": {"plasma_frequency_eV": 5.48, "rms_fermi_velocity_1e5_m_per_s": 4.96, "resistivity_times_mean_free_path_1e-16_ohm_m2": 8.55, "lowest_plasma_frequency_eV": 5.31, "highest_plasma_frequency_eV": 5.8, "resistivity_times_mean_free_path_along_best_axis_1e-16_ohm_m2": 8.22, "resistivity_times_mean_free_path_along_worst_axis_1e-16_ohm_m2": 8.73}, "ground_state": {"method": "r²SCAN", "program": "dft", "energy_above_hull_meV_per_atom": 122, "magnetic_order": "none"}, "notes_on_the_results": {"notes": ["The plasma frequency is 5.31 eV in the ab plane and 5.80 along c, with a root mean square of 5.48. On their own k-mesh, these sums have 0.56 states per eV and atom at the Fermi level.", "The resistivity times λ is 8.73 × 10⁻¹⁶ Ω m² in the ab plane and 8.22 along c, with a harmonic mean of 8.55."]}, "run_times": {"this_property": ["r²SCAN single point with band energies, 5 runs (4 atoms, 972 k-points): from 18 s (bands at 380 k-points) to 23 s (bands at 320 k-points) on 4 vCPUs (Intel Xeon), summing to 1.7 min.", "BoltzTraP2, band interpolation and Boltzmann transport, 3 runs (4 atoms, 4 bands): from 9 s (153 irreducible k-points) to 13 s (905 irreducible k-points) on 4 vCPUs (AMD EPYC), summing to 32 s.", "Together these used 8.9 vCPU-minutes."]}}